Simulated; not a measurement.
{"formula": "Na2HgPdCl6", "space_group": "P1", "property": "relaxed structure and formation energy", "method": {"name": "r²SCAN+rVV10", "program": "dft"}, "notes": ["The values with spin–orbit coupling rest on a further run, with no atom moved. All the others leave it out.", "The hull is built from a list of measured and predicted phases of these elements, in the same method. Most of those were relaxed by a learned potential and then loosely by DFT, which in a few left the potential's cell as it was.", "In our tests the cohesive energies of 22 transition metals missed by 0.4 eV per atom on average, and a compound carries its elements' errors in proportion.", "A label such as Na1 counts that element's sites, in the structure's order.", "Our list of phases has no other structure of this formula, so none was compared.", "In our tests on compounds of Rh, Ir, Pd, Pt or Au with oxygen or a halogen, the gap in r²SCAN+rVV10 was typically 30 to 50% narrower than HSE06's, which may itself be too wide."], "caution": "Some of these results are doubtful; see the notes after them.", "values": {"formation_energy_eV_per_atom": -1.289, "energy_above_hull_meV_per_atom": 37, "cohesive_energy_eV_per_atom": 2.82, "band_gap_eV": 1.57, "gap_is_direct": false, "least_direct_gap_eV": 1.71, "density_g_per_cm3": 3.8, "volume_Å3_per_atom": 24.72, "magnetic_order": "none", "formation_energy_with_spin_orbit_eV_per_atom": -1.287, "band_gap_with_spin_orbit_eV": 1.54, "least_direct_gap_with_spin_orbit_eV": 1.66, "dimensions_of_bonding": 3, "is_polar": true, "nearest_neighbours_Å": {"Pd–Cl": 2.32, "Hg–Cl": 2.36, "Na–Cl": 2.69}, "neighbours": {"Na1 and Na2": "6 Cl at 2.69 to 3.06 Å [NaCl₆ octahedron, uneven bonds, angles 69 to 106°]", "Hg": "6 Cl (2 at 2.36 to 2.38 and 4 at 2.89 to 3.08 Å, the nearest two 175° apart)", "Pd": "6 Cl (4 at 2.32 to 2.33 and 2 at 3.10 to 3.29 Å) [PdCl₄ square]", "Cl1 and Cl6": "1 Hg at 2.36 to 2.38 Å, 2 Na at 2.73 to 2.88 Å and 1 Pd at 3.10 to 3.29 Å", "Cl2, Cl3, Cl4 and Cl5": "1 Pd at 2.32 to 2.33 Å, 2 Na at 2.69 to 3.06 Å and 1 Hg at 2.89 to 3.08 Å"}, "shortest_distances_of_other_pairs_Å": {"Na–Pd": 3.5, "Na–Hg": 3.57}, "lowest_mixture_of_other_formulas": [{"formula": "NaCl", "space_group": "Fm-3m", "share_of_atoms": 0.4, "formation_energy_eV_per_atom": -2.147, "structure_is_from": "the Materials Project"}, {"formula": "HgCl2", "space_group": "Pnma", "share_of_atoms": 0.3, "formation_energy_eV_per_atom": -0.845, "structure_is_from": "the Materials Project"}, {"formula": "PdCl2", "space_group": "P2_1/c", "share_of_atoms": 0.3, "formation_energy_eV_per_atom": -0.712, "structure_is_from": "the Materials Project"}], "energy_above_that_mixture_meV_per_atom": 37}, "structure": {"cell": {"a": 6.578, "b": 6.584, "c": 7.231, "alpha": 88.91, "beta": 62.26, "gamma": 65.9}, "sites": [["Na", "1a", 0, 0, 0], ["Na", "1a", 0.0215, 0.4697, 0.5172], ["Hg", "1a", 0.4071, 0.8019, 0.4342], ["Pd", "1a", 0.39, 0.3155, 0.9581], ["Cl", "1a", -0.0353, 0.8908, 0.6542], ["Cl", "1a", 0.2288, 0.0988, 0.1868], ["Cl", "1a", 0.2621, 0.2246, 0.733], ["Cl", "1a", 0.527, 0.3849, 0.1824], ["Cl", "1a", 0.5121, 0.5674, 0.7601], ["Cl", "1a", 0.8468, 0.714, 0.2432]], "relaxed_in": "r²SCAN+rVV10", "before_relaxation": {"source": "a calculated one from the Alexandria database", "space_group": "P1", "cell": {"a": 6.802, "b": 6.966, "c": 7.221, "alpha": 88.27, "beta": 62.95, "gamma": 69.29}, "sites": [["Na", "1a", 0, 0, 0], ["Na", "1a", 0.117, 0.3942, 0.4713], ["Hg", "1a", 0.4911, 0.7348, 0.4168], ["Pd", "1a", 0.4625, 0.2404, 0.9118], ["Cl", "1a", 0.081, 0.785, 0.6206], ["Cl", "1a", 0.2823, 0.0521, 0.1608], ["Cl", "1a", 0.3335, 0.141, 0.6933], ["Cl", "1a", 0.5809, 0.3384, 0.138], ["Cl", "1a", 0.6442, 0.4299, 0.6691], ["Cl", "1a", 0.902, 0.6712, 0.2095]]}}, "notes_on_the_results": {"notes": ["DFT reaches this structure both by itself and after a learned potential has taken the relaxation's first steps. No distortion of lower symmetry was looked for, except any that an order of spins or orbitals brings, so the crystal may be unstable against one.", "The crystal's relaxation moved far from the starting structure.", "Through its 6 Cl, Na1 shares a face with 1 Hg, edges with 3 Pd, and corners with 6 Na (Na–Cl–Na 112 to 136°) and 3 Hg. Through its 6 Cl, Na2 shares a face with 1 Pd, edges with 3 Hg, and corners with 6 Na (Na–Cl–Na 112 to 136°) and 3 Pd. Through its 6 Cl, Hg shares a face with 1 Na, edges with 3 Na, and corners with 3 Na and 6 Pd. Through its 6 Cl, Pd shares a face with 1 Na, edges with 3 Na, and corners with 3 Na and 6 Hg.", "The formation energy is relative to bcc Na, solid Hg, fcc Pd (ferromagnetic in r²SCAN+rVV10, unlike the real metal; the moments lower that metal by about 10 meV per Pd atom) and Cl₂ molecules.", "No moments survive from a start with parallel spins.", "The band gap is indirect, from Γ to a point near k = (0.16, 0.33, 0.51). The least direct gap lies at the zone-boundary point k = (0.5, 0, 0.5). Here k is in the reciprocal axes of the conventional cell."], "on_the_method": {"known_error": "On compounds with a large volume per atom in our tests, it missed measured formation enthalpies by 0.06 eV per atom and volumes by 1.7% on average. Its competing phases and elements may have used any of our builds. Put on one zero, their energies agreed within 0.13 meV per atom in nine of ten, but about one magnetic run in fifty ended in another state."}}, "run_times": {"relaxation_and_ground_state": ["The learned potential PET-MAD, first guess at the structure, which DFT may not use (10 atoms): 13 s on 4 vCPUs (Intel Xeon).", "r²SCAN+rVV10 single point, 3 runs (10 atoms): from 7 s (180 k-points) to 13 s (36 k-points, spin-polarised) on 16 vCPUs, summing to 33 s.", "r²SCAN+rVV10 single point (10 atoms, 3×3×3 k-mesh): 16 s on 4 vCPUs (Intel Xeon).", "r²SCAN+rVV10 relaxation, 3 runs (10 atoms): from 5 s (3×3×3 k-mesh, 2 steps) to 12 s (48 k-points, 6 steps) on 16 vCPUs (Intel Xeon), summing to 28 s.", "r²SCAN+rVV10 single point with band energies, 2 runs (10 atoms, 48 k-points): 13 s (bands at 60 k-points) and 34 s (bands at 155 k-points) on 16 vCPUs (Intel Xeon).", "r²SCAN+rVV10 single point with band energies (10 atoms, 48 k-points, bands at 15 k-points): 33 s on 4 vCPUs (Intel Xeon).", "r²SCAN+rVV10+SOC single point with band energies (10 atoms, 3×3×3 k-mesh, bands at 15 k-points): 11 s on 16 vCPUs (AMD EPYC).", "Together these used 36 vCPU-minutes."]}}